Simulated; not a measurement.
{"formula": "KIn2NpI6", "space_group": "R3", "property": "relaxed structure and formation energy", "method": {"name": "r²SCAN+rVV10", "program": "dft", "known_error": "On compounds of Pa to Cm in our tests, with or without rVV10, it missed over 50 measured formation enthalpies by 0.07 to 0.08 eV per atom and 147 volumes by 2.2% on average."}, "notes": ["A learned potential took the relaxation's first steps, and DFT finished it. No distortion of lower symmetry was looked for, except any that an order of spins or orbitals brings, so the crystal may be unstable against one.", "The values with spin–orbit coupling rest on a further run, with no atom moved and the spins started along c. All the others leave it out. With Pa to Cm we haven't tested the coupling's effect on the formation energy against measurement, and it can differ much between functionals and between programs.", "The hull is built from a list of measured and predicted phases of these elements, in the same method. Most of those were relaxed by a learned potential and then loosely by DFT, which in a few left the potential's cell as it was.", "In our tests the cohesive energies of Th to Cm missed by up to 1 eV per atom.", "A label such as In1 counts that element's sites, in the structure's order.", "The formation energy is relative to bcc K, fcc In, α-Np and solid I₂.", "Our list of phases has no other structure of this formula, so none was compared.", "A partly filled 5f shell has several states in r²SCAN, and a calculation can end in one that is up to 0.1 eV per atom above the lowest, with another gap and another ranking of the magnetic orders.", "The moments on neptunium are the spins alone, without the orbital moment, which opposes the spin and is usually as large or larger. The real moments on neptunium, and their order, may be quite different, or they may vanish.", "Neptunium has no stable isotope, so this crystal is radioactive.", "r²SCAN+rVV10 can choose the wrong magnetic order, or give one to a crystal that really has none."], "caution": "Some of these results are doubtful; see the notes after them.", "structure": {"cell": {"a": 8.609, "c": 21.386}, "sites": [["K", "3a", 0, 0, 0], ["In", "3a", 0, 0, 0.2035], ["In", "3a", 0, 0, 0.7211], ["Np", "3a", 0, 0, 0.5156], ["I", "9b", 0.0562, 0.6764, 0.2753], ["I", "9b", 0.0599, 0.3428, 0.1032]], "relaxed_in": "r²SCAN+rVV10", "before_relaxation": {"source": "a calculated one from the Alexandria database", "space_group": "R3", "cell": {"a": 8.626, "c": 22.808}, "sites": [["K", "3a", 0, 0, 0], ["In", "3a", 0, 0, 0.1946], ["In", "3a", 0, 0, 0.7041], ["Np", "3a", 0, 0, 0.5096], ["I", "9b", 0.0522, 0.6699, 0.2633], ["I", "9b", 0.0532, 0.3481, 0.1014]]}}, "values": {"formation_energy_eV_per_atom": -1.056, "energy_above_hull_meV_per_atom": 64, "cohesive_energy_eV_per_atom": 3.04, "band_gap_eV": 1.76, "gap_is_direct": false, "least_direct_gap_eV": 1.78, "density_g_per_cm3": 4.6, "volume_Å3_per_atom": 45.75, "magnetic_order": "ferromagnetic", "kind_of_order_is_decided_in_this_method": false, "net_moment_μB_per_formula_unit": 4.0, "formation_energy_with_spin_orbit_eV_per_atom": -1.017, "band_gap_with_spin_orbit_eV": 1.78, "dimensions_of_bonding": 3, "is_polar": true, "nearest_neighbours_Å": {"Np–I": 3.1, "K–I": 3.41, "In–I": 3.42}, "neighbours": {"K": "6 I (3 at 3.41 and 3 at 3.51 Å) [KI₆ octahedron, angles 80 to 108°]", "In1": "6 I (3 at 3.42 and 3 at 3.47 Å) [InI₆ octahedron, angles 76 to 101°]", "In2": "6 I (3 at 3.42 and 3 at 3.50 Å)", "Np": "6 I (3 at 3.10 and 3 at 3.14 Å) [NpI₆ octahedron, angles 84 to 97°]", "I1": "1 Np at 3.14 Å, 1 K at 3.41 Å and 2 In at 3.42 Å", "I2": "1 Np at 3.10 Å, 2 In at 3.47 and 3.50 Å and 1 K at 3.51 Å"}, "lowest_mixture_of_other_formulas": [{"formula": "InI", "space_group": "Cmcm", "share_of_atoms": 0.4, "formation_energy_eV_per_atom": -0.522, "structure_is_from": "the Materials Project"}, {"formula": "K2NpI5", "space_group": "Pnma", "share_of_atoms": 0.4, "formation_energy_eV_per_atom": -1.581, "structure_is_by_analogy": true}, {"formula": "NpI3", "space_group": "P6_3/m", "share_of_atoms": 0.2, "formation_energy_eV_per_atom": -1.396, "structure_is_by_analogy": true}], "energy_above_that_mixture_meV_per_atom": 64}, "notes_on_the_results": {"notes": ["Through its 6 I, In1 shares edges with 3 Np, and corners with 6 In (In–I–In 116 to 136°). Through its 6 I, In2 shares a face with 1 Np, and corners with 6 In (In–I–In 116 to 136°) and 3 Np. Through its 6 I, Np shares a face with 1 In, edges with 3 In, and corners with 3 In. That count leaves out K.", "The magnetic order is undecided, since the lowest states are too close to rank with confidence. The spins lie 8.6 Å or more apart and hardly couple, so they would be paramagnetic at all but the lowest temperatures.", "The gap depends on the order: in r²SCAN+rVV10 and on the same k-points, another state, with opposed spins and no net moment, has a gap that is 0.08 eV wider.", "The band gap is indirect, from Γ to the zone-boundary point k = (0, 0, 1.5). Both edges of the gap belong to the majority spin. The least direct gap within one spin lies at Γ. r²SCAN puts the filled 5f levels of neptunium too high and the empty ones too low, so the real gap may be much wider than r²SCAN's, as it was by 1.5 to 2 eV in our tests of three dioxides. Here k is in the reciprocal axes of the conventional cell."]}, "run_times": {"relaxation_and_ground_state": ["The learned potential PET-OMat, first guess at the structure, which DFT may not use (10 atoms): 12 s on 4 vCPUs (Intel Xeon).", "r²SCAN+rVV10 single point, 3 runs (10 atoms, spin-polarised): from 85 s (3×3×3 k-mesh, light settings) to 6.5 min (32 k-points, light settings) on 4 vCPUs (Intel Xeon), summing to 12 min.", "r²SCAN+rVV10 single point, 3 runs (20 atoms, 16 k-points, spin-polarised, light settings): 53 to 92 s each on 16 vCPUs (Intel Xeon), summing to 3.4 min.", "r²SCAN+rVV10 relaxation, 4 runs (spin-polarised): from 1.9 min (10 atoms, 98 k-points, 2 steps) to 24 min (20 atoms, 64 k-points, 2 steps) on 16 vCPUs, summing to 35 min.", "r²SCAN+rVV10 single point with band energies, 2 runs (10 atoms, 128 k-points, spin-polarised): 2.3 min (bands at 45 k-points) and 2.6 min (bands at 22 k-points) on 16 vCPUs (Intel Xeon).", "r²SCAN+rVV10 single point with band energies (10 atoms, 16 k-points, bands at 11 k-points, spin-polarised): 3.2 min on 4 vCPUs (Intel Xeon).", "r²SCAN+rVV10+SOC single point with band energies (10 atoms, 16 k-points, bands at 11 k-points): 4.0 min on 16 vCPUs (Intel Xeon).", "Together these used 14 vCPU-hours."]}}